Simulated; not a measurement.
{"formula": "Sr4LaIn5", "space_group": "P4/mmm", "property": "electric field gradients and quadrupole couplings", "method": {"name": "r²SCAN", "program": "dft", "known_error": "In our tests on 74 crystals, 83 quadrupole couplings of various elements lay typically 10% from the measured ones, and within 25% four times in five, though small ones can be far off."}, "notes": ["The gradients are for atoms at rest. Vzz is the tensor's principal value of largest size. A coupling is the size of eQVzz/h, for the isotope's tabulated quadrupole moment Q (Stone, IAEA, INDC(NDS)-0833, 2021). A site's number counts its element's sites in the structure's order.", "Spin–orbit coupling is left out, which can move the gradients at and beside In. In our tests it moved some heavy elements' by next to nothing, and Bi's in Bi₂Se₃ by over half."], "caution": "Some of these results are doubtful; see the notes after them.", "structure": {"cell": {"a": 4.033, "c": 20.24}, "sites": [["Sr", "2g", 0, 0, 0.1975], ["Sr", "2g", 0, 0, 0.3991], ["La", "1a", 0, 0, 0], ["In", "1d", 0.5, 0.5, 0.5], ["In", "2h", 0.5, 0.5, 0.0941], ["In", "2h", 0.5, 0.5, 0.2983]], "relaxed_in": "r²SCAN", "starting_structure": "a calculated one from the Alexandria database"}, "values": {"sites": {"Sr1": {"Vzz_1e21_V_per_m2": -0.51, "asymmetry": 0.0, "isotope": "87Sr", "quadrupole_coupling_size_MHz": 3.73, "highest_NQR_line_MHz": 0.622}, "Sr2": {"Vzz_1e21_V_per_m2": 0.0}, "La": {"Vzz_1e21_V_per_m2": 4.74, "asymmetry": 0.0, "isotope": "139La", "quadrupole_coupling_size_MHz": 23.6, "highest_NQR_line_MHz": 5.06}, "In1": {"Vzz_1e21_V_per_m2": 0.95, "asymmetry": 0.0, "Vzz_axis": "along c", "isotope": "115In", "quadrupole_coupling_size_MHz": 17.8, "highest_NQR_line_MHz": 2.97}, "In2": {"Vzz_1e21_V_per_m2": 2.23, "asymmetry": 0.0, "Vzz_axis": "along c (towards a neighbouring In)", "isotope": "115In", "quadrupole_coupling_size_MHz": 41.6, "highest_NQR_line_MHz": 6.93}, "In3": {"Vzz_1e21_V_per_m2": -2.06, "asymmetry": 0.0, "Vzz_axis": "along c", "isotope": "115In", "quadrupole_coupling_size_MHz": 38.5, "highest_NQR_line_MHz": 6.42}}}, "ground_state": {"method": "r²SCAN", "program": "dft", "energy_above_hull_meV_per_atom": 25, "magnetic_order": "none"}, "notes_on_the_results": {"notes": ["At In1, a coarser mesh of k-points changes the gradient by 15%.", "By Löwdin's projections, In1's p orbital along the axis of Vzz holds 0.70 electrons, and the two across it 0.70 each on average; In2's p orbital along the axis of Vzz holds 0.69 electrons, and the two across it 0.72 each on average; In3's p orbital along the axis of Vzz holds 0.73 electrons, and the two across it 0.70 each on average. These counts move charge from anions to cations, so they compare only between sites with like neighbours, and to about 0.03 electron. In our tests an imbalance of under 0.2 electron followed the gradient poorly.", "At Sr2, Vzz is under 0.005 in size, and is counted as zero.", "At Sr1 and La, a coarser mesh of k-points may change the gradient by up to a quarter, or by 0.04 × 10²¹ V/m² where it is small."]}, "run_times": {"this_property": ["r²SCAN single point with electric field gradients, 2 runs (10 atoms): 12 s (576 k-points) and 15 s (1,200 k-points) on 16 vCPUs (AMD EPYC).", "r²SCAN single point (10 atoms, 288 k-points): 44 s on 4 vCPUs (Intel Xeon).", "Together these used 10 vCPU-minutes."]}}